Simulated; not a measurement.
{"formula": "TiPdSn", "space_group": "F-43m", "property": "Seebeck coefficient against doping and temperature", "of": {"carriers": "holes"}, "method": {"name": "Boltzmann equation at a constant relaxation time, on r²SCAN's bands with spin–orbit coupling", "program": "The DFT code and BoltzTraP2 26.3.1", "known_error": "In our tests on 18 doped crystals with gaps under 1 eV in r²SCAN, it missed 76 measured coefficients by 24 μV/K in the median, and nine in ten by under 100."}, "notes": ["BoltzTraP2 interpolated the bands from 114 k-points that symmetry leaves distinct, and misses further points near the edges by about 1 meV.", "In an intermetallic compound of a transition metal, HSE06 can make the gap far too wide.", "The undoped values hang on the gap, and the coefficient above all on the assumption that electrons and holes have the same relaxation time. At 300 K they hold only for a perfect crystal, since a real one's defects can outnumber so few carriers.", "Each mass is that of one parabolic band with as many holes and the same conductivity or Seebeck coefficient. Those are of the holes alone, and count the undoped crystal's own among them.", "While one sign of carrier conducts, the coefficient depends on how the relaxation time changes with energy, and not on its length. The second set of values has scattering in proportion to the density of states, which in doped crystals missed measurements by more, nearly always falling short, and sometimes had the wrong sign.", "Doping only moves the Fermi level in the static crystal's bands, which is crude at 10²¹ per cm³. Phonon drag and polarons are left out, and whether the crystal can be so doped or so heated isn't calculated.", "The remaining notes are on the crystal's structure and ground state.", "In an intermetallic compound, boride, carbide or silicide of a transition metal, the gap in r²SCAN can be too wide as well as too narrow."], "caution": "Some of these results are doubtful; see the notes after them.", "values": {"net_doping_per_cm3": [1e+18, 1e+19, 1e+20, 1e+21], "seebeck_coefficient_microvolt_per_K": {"300 K": [636, 438, 246, 93], "600 K": [79, 476, 339, 159], "900 K": [-9, 82, 348, 206]}, "seebeck_coefficient_with_scattering_by_density_of_states_microvolt_per_K": {"300 K": [578, 381, 196, 63], "600 K": [-37, 403, 285, 116], "900 K": [-73, 3, 280, 153]}, "conductivity_over_relaxation_time_1e18_per_ohm_m_s": {"300 K": [0.019, 0.19, 1.9, 19], "600 K": [0.083, 0.2, 1.9, 19], "900 K": [0.83, 0.84, 2.0, 19]}, "undoped_seebeck_coefficient_microvolt_per_K": {"300 K": -168, "600 K": -66, "900 K": -19}, "undoped_seebeck_coefficient_with_scattering_by_density_of_states_microvolt_per_K": {"300 K": -327, "600 K": -162, "900 K": -81}, "undoped_conductivity_over_relaxation_time_1e18_per_ohm_m_s": {"300 K": 0.00018, "600 K": 0.083, "900 K": 0.83}, "undoped_carriers_of_each_sign_per_cm3": {"300 K": 4000000000000000.0, "600 K": 1.9e+18, "900 K": 2.1e+19}, "fermi_level_below_the_valence_band_top_eV": {"300 K": [-0.12, -0.06, 0.0, 0.12], "600 K": [-0.26, -0.18, -0.06, 0.1], "900 K": [-0.27, -0.25, -0.14, 0.06]}, "conductivity_mass_in_electron_masses": {"300 K": [1.5, 1.5, 1.5, 1.5], "600 K": [1.5, 1.5, 1.5, 1.5], "900 K": [1.5, 1.5, 1.5, 1.5]}, "seebeck_mass_in_electron_masses": {"300 K": [3.0, 3.0, 3.1, 3.3], "600 K": [3.2, 3.2, 3.2, 3.3], "900 K": [3.3, 3.3, 3.3, 3.4]}, "highest_power_factor_over_relaxation_time_1e10_W_per_m_K2_s": {"300 K": 16, "600 K": 48, "900 K": 79}, "doping_at_that_power_factor_per_cm3": {"300 K": 9e+20, "600 K": 1e+21, "900 K": 1e+21}, "seebeck_coefficient_at_that_power_factor_microvolt_per_K": {"300 K": 101, "600 K": 159, "900 K": 206}, "gap_of_these_bands_eV": 0.53}, "structure": {"cell": {"a": 6.17}, "sites": [["Ti", "4a", 0, 0, 0], ["Pd", "4c", 0.25, 0.25, 0.25], ["Sn", "4b", 0.5, 0.5, 0.5]], "relaxed_in": "r²SCAN", "starting_structure": "a calculated one from the Materials Project"}, "ground_state": {"method": "r²SCAN", "program": "dft", "energy_above_hull_meV_per_atom": 0, "magnetic_order": "none"}, "notes_on_the_results": {"notes": ["The undoped crystal's own electrons and holes change the coefficient by 10 μV/K or more up to 10¹⁹ per cm³ at 600 K and up to 10²⁰ at 900 K, and the second set's often at heavier doping and lower temperature too. Those values, of which some even have their sign reversed, hang on the gap, and on giving electrons and holes the same relaxation time. HSE06 gives these bands a gap of 0.71 eV.", "The bands have a gap of 0.53 eV, against a gap of 0.55 eV without spin–orbit coupling.", "Within 0.3 eV of their top, the valence bands have maxima at Γ (one valley, shared by 2 bands) and at Γ (one valley, 0.10 eV lower).", "The highest power factor is sought among the dopings of 10¹⁷ to 10²¹ per cm³ that give the coefficient the carriers' own sign, and leave the Fermi level within 0.5 eV of the gap. At 600 and 900 K it is still rising at one of those limits."]}, "run_times": {"this_property": ["r²SCAN+SOC single point with band energies, 3 runs (3 atoms, 7×7×7 k-mesh): from 8 s (bands at 26 k-points) to 17 s (bands at 93 k-points) on 4 vCPUs (AMD EPYC), summing to 35 s.", "BoltzTraP2, band interpolation and Boltzmann transport (3 atoms, 14 bands, 114 irreducible k-points): 23 s on 4 vCPUs (Intel Xeon).", "BoltzTraP2, band interpolation and search for valleys (3 atoms, 14 bands, 114 irreducible k-points): 7 s on 4 vCPUs (Intel Xeon).", "Together these used 4.3 vCPU-minutes."]}}